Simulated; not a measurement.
{"formula": "La4ZnSn8", "space_group": "Pmm2", "property": "relaxed structure and formation energy", "method": {"name": "r²SCAN", "program": "dft", "known_error": "On alloys and other crystals with few anions or none in our tests, it missed measured formation enthalpies by 0.05 eV per atom and volumes by 1.5% on average. Its competing phases and elements may have used any of our builds. Put on one zero, their energies agreed within 0.13 meV per atom in nine of ten, but about one magnetic run in fifty ended in another state."}, "notes": ["A learned potential took the relaxation's first steps, and DFT finished it. No distortion of lower symmetry was looked for, except any that an order of spins or orbitals brings, so the crystal may be unstable against one.", "The values with spin–orbit coupling rest on a further run, with no atom moved. All the others leave it out.", "The hull is built from a list of measured and predicted phases of these elements, in the same method. Most of those were relaxed by a learned potential and then loosely by DFT, which in a few left the potential's cell as it was.", "The states at the Fermi level are averaged over about 0.1 eV.", "A label such as La1 counts that element's sites, in the structure's order.", "The formation energy is relative to double hcp La, hcp Zn and grey Sn.", "Our list of phases has no other structure of this formula, so none was compared.", "r²SCAN puts grey tin, the reference for Sn, about 0.1 eV per atom too far below white tin, the metal (against the real difference in Mehl et al., arXiv:2010.07168). So a metal's formation energy can be about 0.1 eV too high for each Sn atom, as our fit to measured intermetallics also finds, with a wide scatter. That changes its energy above the hull only where elemental Sn is a competing phase."], "values": {"formation_energy_eV_per_atom": -0.676, "energy_above_hull_meV_per_atom": 14, "cohesive_energy_eV_per_atom": 4.01, "band_gap_eV": 0.0, "states_at_fermi_level_per_eV_per_atom": 0.32, "unenhanced_sommerfeld_coefficient_mJ_per_K2_per_mol_of_atoms": 0.75, "density_g_per_cm3": 6.96, "volume_Å3_per_atom": 28.83, "magnetic_order": "none", "formation_energy_with_spin_orbit_eV_per_atom": -0.68, "band_gap_with_spin_orbit_eV": 0.0, "states_at_fermi_level_with_spin_orbit_per_eV_per_atom": 0.31, "dimensions_of_bonding": 3, "is_polar": true, "nearest_neighbours_Å": {"Zn–Sn": 2.58, "Sn–Sn": 2.89, "La–Sn": 3.29, "La–Zn": 3.44}, "neighbours": {"La1 and La3": "10 Sn at 3.32 to 3.68 Å", "La2": "10 Sn (4 at 3.29, 2 at 3.41 and 4 at 3.49 Å)", "La4": "4 Zn at 3.44 Å and 10 Sn at 3.44 to 3.88 Å", "Zn": "5 Sn (1 at 2.58, 2 at 2.74 and 2 at 2.79 Å) and 4 La at 3.44 Å", "Sn1 and Sn8": "4 Sn at 3.20 Å and 4 La at 3.41 to 3.49 Å", "Sn2": "1 Zn at 2.58 Å, 2 Sn at 2.89 Å and 6 La (4 at 3.44 and 2 at 3.49 Å)", "Sn3 and Sn7": "2 Sn at 2.92 Å (99° apart) and 6 La at 3.32 to 3.68 Å", "Sn4 and Sn6": "2 Zn at 2.74 to 2.79 Å (109 to 110° apart), 4 Sn at 3.19 Å and 4 La at 3.42 to 3.68 Å", "Sn5": "2 Sn at 2.89 Å (101° apart) and 6 La (4 at 3.29 and 2 at 3.88 Å)"}, "lowest_mixture_of_other_formulas": [{"formula": "La3Sn7", "space_group": "Cmmm", "share_of_atoms": 0.769, "formation_energy_eV_per_atom": -0.666, "structure_is_from": "the Materials Project"}, {"formula": "LaZnSn", "space_group": "P6_3/mmc", "share_of_atoms": 0.231, "formation_energy_eV_per_atom": -0.77, "structure_is_from": "the Materials Project"}], "energy_above_that_mixture_meV_per_atom": 14}, "structure": {"cell": {"a": 4.447, "b": 4.58, "c": 18.405}, "sites": [["La", "1a", 0, 0, 0], ["La", "1b", 0, 0.5, 0.4894], ["La", "1c", 0.5, 0, 0.2062], ["La", "1d", 0.5, 0.5, 0.7022], ["Zn", "1a", 0, 0, 0.772], ["Sn", "1a", 0, 0, 0.3524], ["Sn", "1a", 0, 0, 0.6321], ["Sn", "1b", 0, 0.5, 0.1564], ["Sn", "1b", 0, 0.5, 0.8584], ["Sn", "1c", 0.5, 0, 0.5318], ["Sn", "1c", 0.5, 0, 0.8588], ["Sn", "1d", 0.5, 0.5, 0.0539], ["Sn", "1d", 0.5, 0.5, 0.3433]], "relaxed_in": "r²SCAN", "before_relaxation": {"source": "a calculated one from the Alexandria database", "space_group": "Pmm2", "cell": {"a": 4.492, "b": 4.623, "c": 17.949}, "sites": [["La", "1a", 0, 0, 0], ["La", "1b", 0, 0.5, 0.4846], ["La", "1c", 0.5, 0, 0.1995], ["La", "1d", 0.5, 0.5, 0.6965], ["Zn", "1a", 0, 0, 0.7684], ["Sn", "1a", 0, 0, 0.3441], ["Sn", "1a", 0, 0, 0.6239], ["Sn", "1b", 0, 0.5, 0.1586], ["Sn", "1b", 0, 0.5, 0.8569], ["Sn", "1c", 0.5, 0, 0.5159], ["Sn", "1c", 0.5, 0, 0.8587], ["Sn", "1d", 0.5, 0.5, 0.0483], ["Sn", "1d", 0.5, 0.5, 0.3389]]}}, "notes_on_the_results": {"notes": ["No lower state came from starting with parallel spins."]}, "run_times": {"relaxation_and_ground_state": ["The learned potential PET-MAD, first guess at the structure, which DFT may not use (13 atoms): 12 s on 4 vCPUs (AMD EPYC).", "r²SCAN single point, 4 runs (13 atoms): from 16 s (24 k-points, spin-polarised) to 57 s (80 k-points, spin-polarised, light settings) on 4 vCPUs (AMD EPYC), summing to 2.6 min.", "r²SCAN single point (13 atoms, 224 k-points): 17 s on 16 vCPUs (AMD EPYC).", "r²SCAN relaxation, 2 runs (13 atoms): 25 s (98 k-points, 6 steps) and 31 s (224 k-points, 5 steps) on 16 vCPUs (AMD EPYC).", "r²SCAN single point with band energies (13 atoms, 140 k-points, bands at 138 k-points): 81 s on 16 vCPUs (Intel Xeon).", "r²SCAN single point with density of states (13 atoms, 50 k-points, 400-point k-mesh for the density of states): 12 s on 16 vCPUs (AMD EPYC).", "r²SCAN+SOC single point with density of states (13 atoms, 50 k-points, 400-point k-mesh for the density of states): 99 s on 16 vCPUs (Intel Xeon).", "Together these used 82 vCPU-minutes."]}}